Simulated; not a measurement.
{"formula": "Mn3Ni2", "space_group": "P4/mmm", "property": "magnetic moments under pressure", "method": {"name": "r²SCAN, from cells of slightly less and more volume with the shape and atoms relaxed, at 0 K", "program": "dft", "known_error": "In our tests of r²SCAN on three strongly magnetic metals, the net moment's fall with pressure was within 12% of the measured one in two of them, but three times too small in YFe₂, and in 29 crystals whose d ln m/d ln V was 1 or more, another meta-GGA found no magnetic order in half, and typically differed by a factor of two in the rest."}, "notes": ["r²SCAN can give V, Cr or Mn moments that are too large, or that the real metal lacks, and may then make it far too soft. In one test, on ten metals in which a third or more of the atoms were of those elements and had at least 1 μB, three bulk moduli were 24 to 43% below the measured ones, and the rest within 18%.", "The remaining notes are on the crystal's structure and ground state.", "r²SCAN can give a metal moments that are too large, or that the real one lacks, and can choose the wrong order.", "r²SCAN's large moments on Mn made several metals' volumes over 5% too large in our tests."], "values": {"log_moment_slope_with_log_volume": 0.47, "hydrostatic_bulk_modulus_GPa": 128}, "structure": {"cell": {"a": 2.894, "c": 15.382}, "sites": [["Mn", "1a", 0, 0, 0], ["Mn", "1d", 0.5, 0.5, 0.5], ["Mn", "2g", 0, 0, 0.1921], ["Mn", "2g", 0, 0, 0.3862], ["Ni", "2h", 0.5, 0.5, 0.0957], ["Ni", "2h", 0.5, 0.5, 0.2881]], "relaxed_in": "r²SCAN", "starting_structure": "a guess, made by putting other elements into another crystal's structure, and relaxing or resizing it with learned potentials"}, "ground_state": {"method": "r²SCAN", "program": "dft", "energy_above_hull_meV_per_atom": 0, "magnetic_order": "ferrimagnetic"}, "notes_on_the_results": {"notes": ["With 2% less and more volume (steps of 0.02 in ln V), and the shape and atoms relaxed, in the same magnetic order, the pressure changes by +2.68 and −2.43 GPa, which is a bulk modulus of 128 GPa. Each 1% of volume changes a by 0.30% and c by 0.39%.", "The integral of the spin density's size, which is 2.83 μB per atom, changes by −0.95% when squeezed and by +0.92% when stretched, so d ln m/d ln V is 0.47. The net moment changes by −0.033 and +0.034 μB per formula unit."]}, "run_times": {"this_property": ["r²SCAN relaxation in a fixed cell, 5 runs (10 atoms, 676 k-points, spin-polarised): from 26 s (4 steps) to 38 s (3 steps) on 16 vCPUs (AMD EPYC), summing to 2.6 min."]}}